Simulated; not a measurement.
{"formula": "KAlGeSe3", "space_group": "P2_1/m", "property": "orbital make-up of the electronic states", "method": {"name": "r²SCAN+rVV10, with Löwdin's projections of the states", "program": "our DFT code", "known_error": "In our tests on 61 crystals, our DFT code and VASP agreed within 0.05 eV on a centre and 1 point on a share nine times in ten, but another choice of orbitals often changes a share by 10 to 60% of itself, and typically moves a centre by 0.1 eV, or by 0.3 for an early metal's d and 0.7 for a metal's p."}, "notes": ["Our DFT code projects the states on free atoms' orbitals, made orthogonal by Löwdin's method, and our own script averages over energy, so counts and shares are approximate.", "A shell's centre is the mean energy of the middle 80% of its filled states, over all its element's atoms, and its marks are the means around their 10% and 90% points. Its count includes its share of the bonds, so a formally empty shell has one too.", "Energies are from the valence-band top, and states are counted down to −17 eV. A shell may have gaps between its marks, so its centre is a mean and needn't be a level. Weight in a distant band can pull a mark far out, and the centre too.", "The shares of the highest filled and the lowest empty state are means over any states that are degenerate with them. Those within 0.3 eV can differ, since a flatter band nearby can outweigh that state.", "The rest of the states lies in shells that aren't named, such as most elements' outer s, or in no orbital, as between the atoms. Most metals' empty p shells aren't projected on, so their neighbours' counts and shares take in part of that weight.", "These states are calculated without spin–orbit coupling, which would split Se 4p."], "caution": "The crystal's structure or ground state is in some doubt; see the notes after the results.", "values": {"filled_shells": {"K 3p": {"electrons_per_atom": 6.0, "centre_eV": -14.61, "lower_mark_eV": -14.8, "upper_mark_eV": -14.3}, "Al 3p": {"electrons_per_atom": 1.7, "centre_eV": null, "lower_mark_eV": null, "upper_mark_eV": -2.3}, "Ge 4s": {"electrons_per_atom": 1.6, "centre_eV": -7.78, "lower_mark_eV": -12.7, "upper_mark_eV": -1.3}, "Ge 4p": {"electrons_per_atom": 2.3, "centre_eV": null, "lower_mark_eV": null, "upper_mark_eV": -1.5}, "Se 4p": {"electrons_per_atom": 4.6, "centre_eV": -2.98, "lower_mark_eV": -5.8, "upper_mark_eV": -1.4}}, "shares_within_0.3_eV_of_the_valence_band_top_percent": {"Se 4p": 57, "Ge 4s": 24, "Ge 4p": 12, "Al 3p": 1, "the rest": 6}, "shares_within_0.3_eV_of_the_conduction_band_bottom_percent": {"Ge 4p": 30, "Se 4p": 23, "Ge 4s": 14, "Al 3p": 1, "the rest": 32}, "shares_of_the_highest_filled_state_percent": {"Se 4p": 61, "Ge 4s": 25, "Ge 4p": 10, "the rest": 4}, "shares_of_the_lowest_empty_state_percent": {"Ge 4p": 29, "Se 4p": 22, "Ge 4s": 13, "the rest": 35}}, "structure": {"cell": {"a": 8.322, "b": 3.77, "c": 10.333, "beta": 110.93}, "sites": [["K", "2e", 0.2198, 0.25, 0.2642], ["Al", "2e", 0.6244, 0.25, 0.1501], ["Ge", "2e", 0.1283, 0.25, 0.5536], ["Se", "2e", 0.1407, 0.25, 0.7925], ["Se", "2e", 0.5968, 0.25, 0.9003], ["Se", "2e", 0.6513, 0.25, 0.4123]], "relaxed_in": "r²SCAN+rVV10", "starting_structure": "a calculated one from the Open Quantum Materials Database"}, "ground_state": {"method": "r²SCAN+rVV10", "program": "our DFT code", "energy_above_hull_meV_per_atom": 71, "magnetic_order": "none"}, "notes_on_the_results": {"notes": ["Part of Al 3p lies far down, among the s bands, which pull its lower mark down to −13.9 eV, and can pull its centre too, which comes out at −6.82 eV, so neither is given as a value.", "Part of Ge 4p lies far down, among the s bands, which pull its lower mark down to −12.5 eV, and can pull its centre too, which comes out at −4.59 eV, so neither is given as a value.", "The highest energy at which K 3p holds most of the states is −14.35 eV, with no empty range between that and the next filled states.", "The remaining notes are on the crystal's structure and ground state.", "At its size, the gap in r²SCAN+rVV10 is typically 20 to 40% too narrow, by our tests, and can be under half the real one."]}, "run_times": {"this_property": ["Our DFT code, r²SCAN+rVV10 single point with density of states (12 atoms, 96 k-points, 630-point k-mesh for the density of states): 57 s on 16 vCPUs (Intel Xeon)."]}}